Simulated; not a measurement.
{"formula": "C16H14ClNO", "space_group": "P2_1", "property": "spin–orbit splittings at the band edges", "method": {"name": "r²SCAN with spin–orbit coupling", "program": "dft", "known_error": "In our tests on 11 semiconductors with no atom heavier than tellurium, r²SCAN's split-off energies were typically 5% under the measured ones (in Carrier and Wei, arXiv:cond-mat/0403409), while its gaps are usually too narrow, and its spin splittings have had only one test against measurement (Sakano et al., arXiv:1205.3005)."}, "notes": ["The bands, and so the gap, were made self-consistent with spin–orbit coupling, with no atom moved.", "Coordinates of k are in the reciprocal axes of the conventional cell.", "The remaining notes are on the crystal's structure and ground state.", "In a crystal of molecules, the gap in r²SCAN+rVV10 was typically 35 to 45% narrower than by G₀W₀ in our tests."], "values": {"r²SCAN_gap_without_the_coupling_eV": 4.11, "r²SCAN_gap_with_the_coupling_eV": 4.11, "valence_top_at": "near k = (0.5, 0.25, −0.33)", "conduction_bottom_at": "near k = (0, 0.33, 0)", "valence_spin_splitting_meV": 0, "conduction_spin_splitting_meV": 0}, "structure": {"cell": {"a": 8.823, "b": 7.358, "c": 9.788, "beta": 100.88}, "sites": [["C", "2a", 0.0251, 0, 0.2781], ["C", "2a", 0.0348, 0.6902, 0.6861], ["C", "2a", 0.0359, 0.484, 0.8785], ["C", "2a", 0.0941, 0.3271, 0.3482], ["C", "2a", 0.1091, 0.4721, 0.2601], ["C", "2a", 0.1839, 0.3747, 0.9163], ["C", "2a", 0.2063, 0.3109, 0.4689], ["C", "2a", 0.2314, 0.5933, 0.2901], ["C", "2a", 0.2919, 0.6537, 0.8213], ["C", "2a", 0.3153, 0.4773, 0.8746], ["C", "2a", 0.3267, 0.4342, 0.5033], ["C", "2a", 0.3397, 0.5759, 0.4124], ["C", "2a", 0.4099, 0.7495, 0.7774], ["C", "2a", 0.4178, -0.0005, 0.151], ["C", "2a", 0.4448, 0.1717, 0.2097], ["C", "2a", 0.4627, 0.4024, 0.889], ["H", "2a", 0.0183, 0.3916, 0.664], ["H", "2a", 0.0228, 0.4878, 0.1664], ["H", "2a", 0.0507, 0.9376, 0.0634], ["H", "2a", 0.0978, 0.6811, 0.6001], ["H", "2a", 0.1508, 0.9955, 0.3029], ["H", "2a", 0.1709, 0.2416, 0.8655], ["H", "2a", 0.2084, 0.3493, 0.0284], ["H", "2a", 0.2416, 0.7006, 0.2168], ["H", "2a", 0.303, 0.9416, 0.1347], ["H", "2a", 0.3524, 0.2473, 0.2422], ["H", "2a", 0.3884, 0.8859, 0.7367], ["H", "2a", 0.4083, 0.4193, 0.6002], ["H", "2a", 0.4344, 0.6713, 0.4382], ["H", "2a", 0.4832, 0.2665, 0.9318], ["O", "2a", 0.0726, 0.6702, 0.9216], ["N", "2a", 0.1449, 0.7424, 0.813], ["Cl", "2a", 0.1975, 0.1294, 0.5821]], "relaxed_in": "r²SCAN+rVV10", "starting_structure": "a measured one from the Crystallography Open Database"}, "ground_state": {"method": "r²SCAN+rVV10", "program": "dft", "energy_above_hull_meV_per_atom": 270, "magnetic_order": "none"}, "notes_on_the_results": {"notes": ["Without the coupling, neither edge is a threefold level that lies clear of the other bands, so no split-off energy is given.", "Spins at the valence edge: the band's two branches lie within 1 meV of each other. The edge is a valley away from the k-points at which time reversal makes them meet, so it has no linear coefficient.", "Spins at the conduction edge: the band's two branches lie within 1 meV of each other. The edge lies 0.142 Å⁻¹ from the zone-boundary point k = (0, 0.5, 0), where time reversal makes them meet, and 7.3 meV lower than the band there. That is more than the splitting, so the edge has been moved by something else, and no linear coefficient describes it."]}, "run_times": {"this_property": ["r²SCAN single point, 2 runs (66 atoms): 10 s (18 k-points) and 17 s (60 k-points) on 16 vCPUs (AMD EPYC).", "r²SCAN single point with band energies, 2 runs (66 atoms, 18 k-points): 28 s (bands at 70 k-points) and 43 s (bands at 46 k-points) on 16 vCPUs.", "r²SCAN+SOC single point with band energies (66 atoms, 18 k-points, with a search for the band edges over many further k-points): 3.3 min on 16 vCPUs (Intel Xeon).", "Together these used 79 vCPU-minutes."]}}